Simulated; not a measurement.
{"formula": "KLi6WO6", "space_group": "R-3m", "property": "refractive index and optical absorption", "method": {"name": "r²SCAN+U by independent particles, moved to HSE06's gap, without excitons, local fields, phonons or spin–orbit coupling", "program": "dft", "known_error": "We have no test on magnets, and in our tests on 54 other crystals with direct gaps over 1.2 eV, it missed the refractive index measured below the gap by 3% on average."}, "notes": ["In a magnet one shift for all transitions is crude, and those within an ion's own shell, which colour many such crystals, are missing. If p, d or f levels of W form a band edge, spin–orbit coupling mixes them, which can brighten a weak or forbidden transition, though not one that parity forbids.", "Spin–orbit coupling, which is left out, may change the gap and this spectrum.", "The onsets share the error of HSE06's gap. In our one test on a magnet of a 4d or 5d metal HSE06's gap was about 2 eV wider than the measured one, and in 44 magnetic insulators of 3d metals it missed by 0.7 eV on average.", "The remaining notes are on the crystal's structure and ground state.", "The gap in r²SCAN+U may be too narrow, but a U on Mo or W can also open a gap in a crystal that is really a metal.", "The magnetic orders were compared without spin–orbit coupling, which is strong on W, and can change which is lowest.", "r²SCAN+U can choose the wrong magnetic order, or give one to a crystal that really has none.", "A U can give moments to a compound with one d electron that really has none, as it does the metal SrVO₃, and VO₂, whose ions really pair."], "caution": "Some of these results are doubtful; see the notes after them.", "structure": {"cell": {"a": 8.203, "c": 7.111}, "sites": [["K", "3a", 0, 0, 0], ["Li", "18g", 0.3448, 0, 0.5], ["W", "3b", 0, 0, 0.5], ["O", "18h", 0.1196, 0.8804, 0.6503]], "relaxed_in": "r²SCAN+U (U = 3 eV on W)", "starting_structure": "a calculated one, made by putting other elements into a structure from the Materials Project or the Crystallography Open Database and relaxing it with the learned potential PET-OMat"}, "values": {"refractive_index_at_long_wavelengths": 1.89, "electronic_permittivity": 3.57, "refractive_index_at_589_nm": 1.92, "refractive_index_at_589_nm_by_polarisation": {"across c": 1.93, "along c": 1.9}, "birefringence_at_long_wavelengths": 0.027, "birefringence_at_589_nm": 0.029, "abbe_number": null, "onset_of_direct_absorption_at_1_per_μm_eV": 4.32, "onset_above_band_gap_eV": 2.53, "onset_of_direct_absorption_at_10_per_μm_eV": 4.43, "direct_absorption_at_589_nm_per_μm": 0.22, "efficiency_of_an_ideal_solar_cell_0.5_μm_thick_by_direct_absorption_percent": 3.2}, "ground_state": {"method": "r²SCAN+U", "program": "dft", "energy_above_hull_meV_per_atom": 15, "magnetic_order": "ferromagnetic", "kind_of_order_is_decided_in_this_method": false}, "notes_on_the_results": {"notes": ["Those differ slightly, which adds to the error of any difference between the runs, and can by itself fail a check.", "Every transition is moved down by 0.04 eV, which makes the least direct gap 1.81 eV, as in HSE06. The band gap in HSE06 is 1.78 eV, and without phonons nothing is absorbed between the two.", "The transition across r²SCAN+U's least direct gap, at Γ, is forbidden or nearly so: its Kane energy 2|p|²/m is under 0.01 eV. The first transition at that point whose mean Kane energy is 1 eV or more lies 2.57 eV higher.", "Direct absorption that is under 1 per μm, but can still matter in a thick piece, begins at the least direct gap of 1.81 eV.", "The polarisations' onsets lie close together: their spread, from where one reaches 1 per μm to where all do, is 0.03 eV.", "Up to 9 eV, the mean ε₂, smoothed by 0.1 eV, has peaks of 3.3 at 5.5 eV and 2.8 at 6.2 eV.", "Light of 589 nm lies above the direct gap, so the index there is the real part of a complex one, which we haven't tested and which can change fast with the wavelength. The mean index rises by 0.0241 from 656 to 486 nm, for an Abbe number of 38.4, which doesn't count, since the crystal absorbs at or near those wavelengths.", "Sunlight (AM1.5G) offers 20.2 mA/cm² above the band gap of 1.78 eV, of which a film 500 nm thick on a mirror, with no reflection at its front, absorbs 2.4. With only the radiative loss of a perfect absorber with that gap, a film's efficiency would be 3.2%.", "HSE06 can hold up moments and open a false gap in a compound of a 4d or 5d metal that is really a metal, as many ruthenates and molybdates are.", "The remaining notes are on the crystal's structure and ground state.", "The lowest calculated mixture of competing phases rests on the fitted energy of W, with which that metal's compounds are usually off by 0.1 eV for each of its atoms, and seldom by over 0.3. Alloys and other metal-rich compounds of W are left out in r²SCAN+U, and one of them might lower the mixture.", "The magnetic order is undecided, since the lowest states are too close to rank with confidence.", "The gap depends on the order: in r²SCAN+U and on the same k-points, another state, with opposed spins and no net moment, has a gap that is 0.13 eV wider."]}, "run_times": {"this_property": ["HSE06 single point with band energies, 2 runs (14 atoms, 54 k-points, bands at 6 k-points, spin-polarised): 15 to 35 s each on 16 vCPUs.", "PBEsol+U single point (14 atoms, 3×3×3 k-mesh, spin-polarised): 5 s on 4 vCPUs (Intel Xeon).", "PBEsol+U search for the lowest filling of the orbitals (14 atoms, 3×3×3 k-mesh, spin-polarised, light settings): 31 s on 4 vCPUs (Intel Xeon).", "PBEsol+U single point (14 atoms, 3×3×3 k-mesh, spin-polarised): 7 s on 4 vCPUs (Intel Xeon).", "r²SCAN+U single point with independent-particle optics (14 atoms, 432 k-points, 79 bands, k·p interpolation between the k-points, spin-polarised): 24 s on 16 vCPUs (Intel Xeon).", "r²SCAN+U single point with independent-particle optics (14 atoms, 432 k-points, 1 k-point for the optics, 24 empty bands, spin-polarised): 22 s on 16 vCPUs (Intel Xeon).", "Together these used 28 vCPU-minutes."]}}